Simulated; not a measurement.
{"formula": "Au2O3", "space_group": "Fdd2", "property": "point defect", "of": {"defect": "Cl on O's site", "site": ["O", "8a", 0, 0, 0.0648]}, "method": {"name": "r²SCAN supercell at one k-point, searched from several starting structures in PBEsol, corrected for its size, and set against HSE06's band edges", "program": "VASP 6.6.1, with our DFT code for the band edges and the permittivity, and pydefect 0.10.1 for the correction", "known_error": "Twenty donors' levels were 0.15 eV from measured ones on average, but the seven deeper than 0.1 eV were 0.4 off and the worst 1.4; formation energies were 0.5 eV off for Schottky and Frenkel pairs, nearly all in halides, and a like calculation of neutral oxygen vacancies was 0.8 eV off."}, "notes": ["The remaining notes are on the crystal's structure and ground state.", "In our tests on compounds of Rh, Ir, Pd, Pt or Au with oxygen or a halogen, the gap in r²SCAN was typically 30 to 50% narrower than HSE06's, which may itself be too wide."], "caution": "Some of these results are doubtful; see the notes after them.", "values": {"host_band_gap_eV": 2.52, "stable_charges": [1, 0], "transition_levels": [{"charges": "+1/0", "above_valence_band_eV": 1.67, "below_conduction_band_eV": 0.84}], "formation_energy_with_fermi_level_at_valence_band_top_eV": {"+1": 0.47, "0": 2.14, "-1": 4.66}, "formation_energy_with_fermi_level_in_mid_gap_eV": 1.73, "growth_for_these_energies": {"chemical_potentials_from_elements_at_0_K_eV": {"Cl": -1.2, "O": -0.24}, "in_equilibrium_with": ["elemental Au", "Cl₂ gas at 1000 K and 1 bar"]}, "unpaired_electrons": {"+1": 0, "0": 1}, "capture_of_a_carrier": {"charge_before": 0, "captures": "hole", "zero_phonon_line_eV": 1.67, "relaxation_energy_eV": 0.12, "mean_phonon_energy_meV": 47, "huang_rhys_factor": 2.4, "classical_barrier_to_nonradiative_capture_eV": 5.22, "emission_peak_if_radiative_eV": 1.56, "emission_width_at_300_K_eV": 0.21}}, "structure": {"cell": {"a": 10.539, "b": 12.871, "c": 3.907}, "sites": [["Au", "16b", 0.1168, 0.2045, 0], ["O", "8a", 0, 0, 0.0648], ["O", "16b", 0.0188, 0.3321, 0.1348]], "relaxed_in": "r²SCAN", "starting_structure": "a measured one from the Crystallography Open Database"}, "ground_state": {"method": "r²SCAN", "program": "our DFT code", "energy_above_hull_meV_per_atom": 0, "magnetic_order": "none"}, "notes_on_the_results": {"notes": ["Charges from +1 to −3 were calculated, in a supercell of 80 atoms whose images lie 10.5 Å apart. There, at one mean-value k-point, away from Γ, VASP relaxed 17 defect structures with PBEsol, and then, with r²SCAN, the best at each charge that the defect held. A relaxation stops, often at its first step in the second functional, once it is predicted to gain under 4 meV more in the first or 8 meV in the second, and that gain is counted. One that runs out of steps may have up to 50 meV left. The size correction (after Kumagai and Oba) uses a static permittivity of 6.1 to 11.2 by axis. Of two sites it is on the one that is lowest at a charge of +1, by 0.61 eV in PBEsol. Its other charges were started only there, and on another site its levels may differ.", "Aligned by the mean electrostatic potential, HSE06's valence-band top lies 0.88 eV below r²SCAN's, and its conduction-band bottom 0.39 eV above r²SCAN's, whose gap is 1.25 eV with the supercell's settings. These values leave out spin–orbit coupling, which narrows the ground state's gap by 0.02 eV. Unless it is said below, a deep level stays put while those edges move, so its depth changes by that edge's shift.", "No negative state was found to be stable in the gap (though −1 misses by under 0.01 eV).", "At a charge of +1, it has 2 Au at 2.27 Å, where O had 2 Au at 1.96 Å, and lies 0.3 Å off the site. At a charge of 0, with one unpaired electron and 42% of the atoms' spin on two Au and one Cl, it has 2 Au at 2.31 Å, where O had 2 Au at 1.96 Å, and lies 0.4 Å off the site.", "By these energies the crystal can't form from O₂ at 1000 K and 1 bar (−1.10 eV for O), so the growth that needs the least of that gas is taken, whether or not it is the best.", "At a charge of 0 the defect can capture a hole from the valence-band top, which frees 1.67 eV. The atoms then move, by 1.4 amu^½ Å in mass-weighted distance, and give 0.12 eV to phonons, so the emission peaks at 1.56 eV. By the forces that set off that motion, the phonons' mean energy is 47 meV, and so the Huang–Rhys factor is 2.4. That makes the band 0.17 eV wide at half its height in the cold, and 0.21 eV at 300 K. The two states' parabolas cross 5.2 eV up, which is the classical barrier to capture without light. Any error in HSE06's gap passes into these energies. Stiff modes rule the phonons' mean energy, so the Huang–Rhys factor is a lower bound. In our tests in GaN, this method's emission peaks were 0.15 to 0.9 eV too low.", "At a charge of −1 the extra electrons spread widely from each of the search's usual starting structures that settled in PBEsol, whose conduction band lies too low. So three distorted starting structures were relaxed again at a k-point where that band lies 0.23 eV higher. None gave a settled structure with those electrons localised in the gap. A DX centre isn't ruled out.", "At a charge of −1, where it isn't stable, the last carriers may be the band's own, which only so small a cell holds near the defect. Only the nearest neighbours are listed, so longer bonds may be left out. HSE06 often makes so wide a gap too narrow, by a few tenths of an eV or, in the widest, by over 2 eV, so levels may lie further from one edge or both than is given, and one just inside the true gap may be missed. The edges' error also passes into the formation energies of charged states, and of those with a shallow or localised carrier."]}, "run_times": {"this_property": ["Our DFT code, r²SCAN single point (10 atoms, 81 k-points): 7 s on 4 vCPUs (AMD EPYC).", "Our DFT code, HSE06 single point with band energies (10 atoms, 162 k-points, bands at 3 k-points): 98 s on 16 vCPUs (AMD EPYC).", "Our DFT code, r²SCAN single point with band energies (10 atoms, 192 k-points, bands at 4 k-points): 13 s on 4 vCPUs (AMD EPYC).", "Our DFT code, r²SCAN DFPT Γ-point phonons, permittivity and Born charges with their ground state (10 atoms, 160 k-points, further k-points of its own for the field's response): 37 s on 16 vCPUs (AMD EPYC).", "pydefect, finite-size charge corrections, 20 runs: 2 to 3 s each on 4 vCPUs (AMD EPYC), summing to 42 s.", "Its runs, timed or not, include those on the perfect crystal, and any on an element, but not those behind its hull of competing phases."]}}